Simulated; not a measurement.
{"material": "Pt(001) on SnO₂(101) (rutile structure)", "family": "metal films on oxides and halides", "design": {"metal": "Pt(001)", "substrate": "SnO2(101)"}, "interface": "Pt(001) on SnO₂(101) (rutile structure)", "metal_structure": "fcc", "model": "A clean film on a clean face, at 0 K. It is strained to a common cell with at least six of its atoms to a layer, and never to a smaller one or a multiple of that, even where the two lattices match, so it usually meets the face at many different sites. The work of adhesion is the work to part them, or twice the metal's surface energy if that is less. The contact angle follows from it by the Young–Dupré equation.", "method": "r²SCAN+rVV10 with PAW at 450 eV, in the DFT code. The learned potential PET-MAD searched for the face's reconstruction and the film's placing, and DFT relaxed the lowest that it found, with the ceramic's lower half held and the film's outer layers rigid. There is no dipole correction. Each material's crystal and surface energy, and an insulator's band edges, were calculated once beforehand, and aren't among this design's timed runs.", "check_against_measurements": {"summary": "The work of adhesion was compared with published wetting, mostly read at second hand (Harding 1970, Ogino 1973, Li 1992, Gladkikh 2015, and others). Nearly all is of liquid drops, whose works were divided by 0.78, the median ratio of the liquids' measured tensions to the calculated surface energies. On 46 pairs, changes were 0.73 J/m² off, against 0.84 for predicting none, but changes of substrate alone were no better than predicting none, and Fe, Co and Ni on silica came out about 1 J/m² too low. So the least change is supported only for a change of metal. A single contact angle, fitted to all pairs, does better, at 0.60. Pairs that reacted in the laboratory were left out, though some are allowed here, such as Ti on MgO. The angle was not scored, and the height and the barrier are unchecked. Three pairs that were found later, on Y₂O₃ and BaTiO₃, were missed by 0.4 to 0.6 J/m², and leave those figures nearly as they are. Only 16 of the listed crystals were compared, so the rest are unchecked, as are films of Sb, Bi and compounds.", "properties": {"work of adhesion": {"bar": "missed, with an error in a change of 0.73 J/m² where at most 0.45 was allowed, and 73% of signs right where 80% were needed", "least_change_taken_as_resolved": "0.8 J/m²"}}, "failed": {"a work of adhesion's change between two substrates": "an error in a change of 0.68 J/m², against a bar of 0.45 and 0.60 for predicting no change"}}, "known_limit": "The work to part is the strained film's, while the metal's surface energy is the unstrained one. The contact angle, the cap on the work of adhesion and any interface energy therefore mix the two, and may be biased where the strain changes the film's area by over 5%, as it does in this cell. The size of that bias wasn't calculated.", "warnings": ["A barrier below about 1 eV may be no barrier at all, since r²SCAN's Fermi level stops near its own conduction edge, which lies up to 0.8 eV below HSE06's."], "work_of_adhesion_J_per_m2": 2.06, "work_to_part_J_per_m2": 2.06, "work_to_part_before_sides_relax_J_per_m2": 2.9, "work_to_part_by_PET_MAD_J_per_m2": 1.52, "given_back_as_sides_relax_J_per_m2": {"film": 0.19, "ceramic": 0.65}, "contact_angle_degrees": 100, "metal_surface_energy_J_per_m2": 2.5, "ceramic_surface_energy_mean_of_both_faces_J_per_m2": 1.94, "first_layer_above_highest_ceramic_atom_angstrom": 1.6, "first_layer_to_nearest_ceramic_atom": {"Pt–O": {"least_angstrom": 2.04, "mean_angstrom": 2.33, "film_atoms": 10, "film_atoms_near_the_least": 8, "near_means_within_angstrom": 0.35}, "Pt–Sn": {"least_angstrom": 2.66, "mean_angstrom": 2.88, "film_atoms": 10, "film_atoms_near_the_least": 8, "near_means_within_angstrom": 0.35}}, "in_the_top_angstrom_of_a_cell_of_the_bare_face": "2 O and 2 Sn", "area_angstrom2": 81.5, "film_principal_strains": [0.0308, 0.0258], "angle_as_laid_between_film_shortest_in_plane_bond_and_face_shortest_repeat_degrees": 0.0, "k_mesh": [5, 2, 1], "electron_barrier_with_HSE06_edges_eV": 0.35, "ceramic_HSE06_gap_on_its_mesh_eV": 2.92, "barrier_range_over_the_middle_atoms_eV": 0.4, "barrier_definition": "The bulk's HSE06 conduction edge, lined up on the electrostatic potential at the slab's middle atoms, less the slab's r²SCAN+rVV10 Fermi level. The range is the span of those atoms' line-ups. That span is between single sites of a thin, relaxed slab, and isn't the mean's error. In 173 test designs the innermost atoms alone moved the mean by at most about 0.25 eV.", "bulk_HSE06_and_r2SCAN_edges_seconds_on_16_CPUs": 33, "structure_relaxed_by_PET_MAD": {"cell_angstrom": [[-5.723, 0.0, 0.0], [0.0, -14.238, 0.0], [0.0, 0.0, 28.132]], "elements": ["O", "O", "O", "O", "O", "O", "Sn", "Sn", "Sn", "Sn", "Sn", "Sn", "O", "O", "O", "O", "O", "O", "O", "O", "O", "O", "O", "O", "Sn", "Sn", "Sn", "Sn", "Sn", "Sn", "O", "O", "O", "O", "O", "O", "O", "O", "O", "O", "O", "O", "Sn", "Sn", "Sn", "Sn", "Sn", "Sn", "O", "O", "O", "O", "O", "O", "O", "O", "O", "O", "O", "O", "Sn", "Sn", "Sn", "Sn", "Sn", "Sn", "O", "O", "O", "O", "O", "O", "Pt", "Pt", "Pt", "Pt", "Pt", "Pt", "Pt", "Pt", "Pt", "Pt", "Pt", "Pt", "Pt", "Pt", "Pt", "Pt", "Pt", "Pt", "Pt", "Pt", "Pt", "Pt", "Pt", "Pt", "Pt", "Pt", "Pt", "Pt", "Pt", "Pt", "Pt", "Pt", "Pt", "Pt", "Pt", "Pt", "Pt", "Pt", "Pt", "Pt"], "positions_angstrom": [[-4.739, -6.24, 5.5], [-4.739, -1.494, 5.5], [-4.739, -10.986, 5.5], [-1.878, -5.627, 5.5], [-1.878, -0.881, 5.5], [-1.878, -10.373, 5.5], [-0.64, -6.936, 6.372], [-0.64, -2.191, 6.372], [-0.64, -11.682, 6.372], [-3.501, -9.676, 6.372], [-3.501, -4.93, 6.372], [-3.501, -0.184, 6.372], [-2.35, -8.028, 7.063], [-2.35, -3.282, 7.063], [-2.35, -12.774, 7.063], [-5.211, -8.584, 7.063], [-5.211, -3.838, 7.063], [-5.211, -13.33, 7.063], [-0.832, -6.2, 8.25], [-0.832, -1.454, 8.25], [-0.832, -10.946, 8.25], [-3.694, -5.666, 8.251], [-3.694, -0.92, 8.251], [-3.694, -10.412, 8.251], [-2.504, -7.165, 8.975], [-2.504, -2.419, 8.975], [-2.504, -11.911, 8.975], [-5.366, -9.447, 8.975], [-5.366, -4.701, 8.975], [-5.366, -14.193, 8.975], [-1.295, -8.57, 9.797], [-1.295, -3.824, 9.797], [-1.295, -13.316, 9.797], [-4.156, -8.041, 9.797], [-4.156, -3.295, 9.797], [-4.156, -12.787, 9.797], [-5.464, -5.618, 10.854], [-5.446, -0.872, 10.869], [-5.466, -10.358, 10.855], [-2.605, -6.251, 10.854], [-2.585, -1.499, 10.868], [-2.602, -10.993, 10.854], [-4.296, -7.126, 11.642], [-4.277, -2.388, 11.64], [-4.306, -11.856, 11.633], [-1.434, -9.484, 11.642], [-1.445, -4.754, 11.632], [-1.416, 0.015, 11.64], [-0.273, -7.966, 12.458], [-0.259, -3.25, 12.45], [-0.27, -12.719, 12.47], [-3.132, -8.641, 12.459], [-3.13, -3.89, 12.471], [-3.118, -13.358, 12.454], [-4.36, -6.226, 13.509], [-4.354, -1.564, 13.546], [-4.36, -11.03, 13.519], [-1.495, -5.575, 13.521], [-1.49, -0.808, 13.546], [-1.499, -10.382, 13.509], [-0.352, -7.054, 14.319], [-0.392, -2.368, 14.275], [-0.354, -11.827, 14.361], [-3.213, -9.555, 14.32], [-3.214, -4.781, 14.362], [-3.254, -14.247, 14.277], [-2.115, -7.9, 14.968], [-2.206, -3.047, 14.927], [-2.161, -12.573, 15.223], [-4.974, -8.708, 14.97], [-5.019, -4.028, 15.22], [-5.065, -13.559, 14.929], [-5.362, -13.995, 16.887], [-5.393, -11.141, 16.877], [-5.3, -8.338, 16.95], [-5.494, -5.625, 16.614], [-5.334, -16.724, 16.818], [-8.191, -14.117, 16.817], [-8.353, -10.976, 16.613], [-8.163, -8.255, 16.95], [-8.256, -5.465, 16.876], [-8.227, -16.84, 16.883], [-6.594, -15.409, 18.774], [-6.739, -12.557, 18.756], [-6.677, -9.739, 18.816], [-6.609, -6.848, 18.76], [-6.674, -4.051, 18.744], [-3.732, -15.43, 18.773], [-3.811, -12.553, 18.745], [-3.75, -9.755, 18.761], [-3.814, -6.864, 18.818], [-3.878, -4.047, 18.756], [-5.202, -13.999, 20.669], [-5.202, -11.151, 20.669], [-5.202, -8.304, 20.669], [-5.202, -5.456, 20.669], [-5.202, -16.846, 20.669], [-8.064, -13.999, 20.669], [-8.064, -11.151, 20.669], [-8.064, -8.304, 20.669], [-8.064, -5.456, 20.669], [-8.064, -16.846, 20.669], [-6.633, -15.422, 22.632], [-6.633, -12.575, 22.632], [-6.633, -9.727, 22.632], [-6.633, -6.88, 22.632], [-6.633, -4.032, 22.632], [-3.772, -15.422, 22.632], [-3.772, -12.575, 22.632], [-3.772, -9.727, 22.632], [-3.772, -6.88, 22.632], [-3.772, -4.032, 22.632]]}, "structure_relaxed_by_DFT": {"cell_angstrom": [[-5.723, 0.0, 0.0], [0.0, -14.238, 0.0], [0.0, 0.0, 28.132]], "elements": ["O", "O", "O", "O", "O", "O", "Sn", "Sn", "Sn", "Sn", "Sn", "Sn", "O", "O", "O", "O", "O", "O", "O", "O", "O", "O", "O", "O", "Sn", "Sn", "Sn", "Sn", "Sn", "Sn", "O", "O", "O", "O", "O", "O", "O", "O", "O", "O", "O", "O", "Sn", "Sn", "Sn", "Sn", "Sn", "Sn", "O", "O", "O", "O", "O", "O", "O", "O", "O", "O", "O", "O", "Sn", "Sn", "Sn", "Sn", "Sn", "Sn", "O", "O", "O", "O", "O", "O", "Pt", "Pt", "Pt", "Pt", "Pt", "Pt", "Pt", "Pt", "Pt", "Pt", "Pt", "Pt", "Pt", "Pt", "Pt", "Pt", "Pt", "Pt", "Pt", "Pt", "Pt", "Pt", "Pt", "Pt", "Pt", "Pt", "Pt", "Pt", "Pt", "Pt", "Pt", "Pt", "Pt", "Pt", "Pt", "Pt", "Pt", "Pt", "Pt", "Pt"], "positions_angstrom": [[-4.739, -6.24, 5.5], [-4.739, -1.494, 5.5], [-4.739, -10.986, 5.5], [-1.878, -5.627, 5.5], [-1.878, -0.881, 5.5], [-1.878, -10.373, 5.5], [-0.64, -6.936, 6.372], [-0.64, -2.191, 6.372], [-0.64, -11.682, 6.372], [-3.501, -9.676, 6.372], [-3.501, -4.93, 6.372], [-3.501, -0.184, 6.372], [-2.35, -8.028, 7.063], [-2.35, -3.282, 7.063], [-2.35, -12.774, 7.063], [-5.211, -8.584, 7.063], [-5.211, -3.838, 7.063], [-5.211, -13.33, 7.063], [-0.832, -6.2, 8.25], [-0.832, -1.454, 8.25], [-0.832, -10.946, 8.25], [-3.694, -5.666, 8.251], [-3.694, -0.92, 8.251], [-3.694, -10.412, 8.251], [-2.504, -7.165, 8.975], [-2.504, -2.419, 8.975], [-2.504, -11.911, 8.975], [-5.366, -9.447, 8.975], [-5.366, -4.701, 8.975], [-5.366, -14.193, 8.975], [-1.295, -8.57, 9.797], [-1.295, -3.824, 9.797], [-1.295, -13.316, 9.797], [-4.156, -8.041, 9.797], [-4.156, -3.295, 9.797], [-4.156, -12.787, 9.797], [-5.458, -5.625, 10.837], [-5.44, -0.883, 10.85], [-5.459, -10.368, 10.838], [-2.598, -6.244, 10.838], [-2.579, -1.491, 10.85], [-2.597, -10.987, 10.837], [-4.281, -7.124, 11.645], [-4.261, -2.388, 11.643], [-4.294, -11.856, 11.637], [-1.419, -9.489, 11.644], [-1.432, -4.757, 11.638], [-1.4, 0.013, 11.643], [-0.268, -7.96, 12.43], [-0.249, -3.25, 12.433], [-0.262, -12.719, 12.453], [-3.129, -8.653, 12.43], [-3.122, -3.894, 12.453], [-3.11, -13.363, 12.433], [-4.354, -6.207, 13.487], [-4.342, -1.562, 13.529], [-4.346, -11.039, 13.512], [-1.484, -5.575, 13.512], [-1.48, -0.813, 13.529], [-1.492, -10.407, 13.488], [-0.335, -7.046, 14.31], [-0.381, -2.364, 14.267], [-0.338, -11.832, 14.374], [-3.196, -9.569, 14.31], [-3.199, -4.783, 14.374], [-3.242, -14.249, 14.267], [-2.101, -7.914, 14.895], [-2.191, -3.049, 14.881], [-2.155, -12.605, 15.203], [-4.963, -8.703, 14.896], [-5.015, -4.01, 15.204], [-5.053, -13.566, 14.88], [-5.318, -14.014, 16.852], [-5.361, -11.132, 16.877], [-5.325, -8.392, 16.876], [-5.454, -5.652, 16.61], [-5.272, -16.729, 16.787], [-8.132, -14.122, 16.788], [-8.315, -10.963, 16.611], [-8.187, -8.219, 16.876], [-8.222, -5.482, 16.877], [-8.18, -16.838, 16.852], [-6.613, -15.421, 18.727], [-6.756, -12.566, 18.688], [-6.714, -9.723, 18.753], [-6.645, -6.87, 18.707], [-6.674, -4.054, 18.684], [-3.752, -15.43, 18.727], [-3.813, -12.559, 18.685], [-3.784, -9.743, 18.707], [-3.852, -6.889, 18.754], [-3.894, -4.047, 18.688], [-5.228, -14.0, 20.561], [-5.228, -11.153, 20.561], [-5.228, -8.305, 20.561], [-5.228, -5.458, 20.561], [-5.228, -16.848, 20.561], [-8.089, -14.0, 20.561], [-8.089, -11.153, 20.561], [-8.089, -8.305, 20.561], [-8.089, -5.458, 20.561], [-8.089, -16.848, 20.561], [-6.658, -15.424, 22.524], [-6.658, -12.577, 22.524], [-6.658, -9.729, 22.524], [-6.658, -6.882, 22.524], [-6.658, -4.034, 22.524], [-3.797, -15.424, 22.524], [-3.797, -12.577, 22.524], [-3.797, -9.729, 22.524], [-3.797, -6.882, 22.524], [-3.797, -4.034, 22.524]]}, "run_times": ["search of a film's placings with PET-MAD (112 atoms): 106 s on 16 vCPUs (AMD EPYC).", "r²SCAN+rVV10 relaxation of a slab, 5 runs (40 to 112 atoms): 62 to 282 s each on 16 vCPUs (AMD EPYC, Intel Xeon).", "r²SCAN+rVV10 levels of a slab (112 atoms): 129 s on 16 vCPUs (Intel Xeon)."]}